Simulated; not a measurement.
{"formula": "La6NiIr2Pt", "space_group": "R3", "property": "Bader charges", "method": {"name": "r²SCAN, with Bader's analysis of the density", "program": "our DFT code", "known_error": "In our tests on over 100 crystals, our DFT code's and VASP's mean charges of an element differed by 0.01 e in the median, and by about 0.3 e at most, in perchlorates, where our DFT code's match a calculation with all the electrons."}, "notes": ["A Bader charge is not an oxidation state: in a salt it's usually smaller, and in an alloy it also counts how the atoms share the space.", "Our own script averages the atoms' charges, and gives any maximum of the density on a bond between two like atoms of a non-metal or metalloid to those atoms.", "Electrons between the atoms, as in an electride, count as an atom's unless the density has a maximum there.", "The values leave out spin–orbit coupling."], "structure": {"cell": {"a": 7.211, "c": 19.947}, "sites": [["La", "9b", 0.0007, 0.3423, 0], ["La", "9b", 0.0089, 0.6702, 0.5011], ["Ni", "3a", 0, 0, 0.5762], ["Ir", "3a", 0, 0, 0.4204], ["Ir", "3a", 0, 0, 0.9219], ["Pt", "3a", 0, 0, 0.0816]], "relaxed_in": "r²SCAN", "starting_structure": "a calculated one from the Alexandria database"}, "values": {"mean_charges_e": {"La": 1.19, "Ni": -1.41, "Ir": -1.97, "Pt": -1.76}, "mean_basin_volumes_Å3": {"La": 28.4, "Ni": 27.0, "Ir": 34.3, "Pt": 33.7}}, "ground_state": {"method": "r²SCAN", "program": "our DFT code", "energy_above_hull_meV_per_atom": 55, "magnetic_order": "none"}, "run_times": {"this_property": ["Our DFT code, r²SCAN single point with Bader charges (10 atoms, 7×7×7 k-mesh): 26 s on 16 vCPUs (AMD EPYC)."]}}